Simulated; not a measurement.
{"formula": "TiTaCAs", "space_group": "P6_3mc", "property": "optical response and colour of a metal", "method": {"name": "r²SCAN", "program": "dft", "known_error": "In our tests on 21 metals, its reflectance near 633 nm missed the measured one by 4 percentage points in the median, but by 19 to 28 in copper, TiN and AuAl₂, and in an earlier test by 38 in VN."}, "notes": ["The spectrum is that of independent particles, without local fields or spin–orbit coupling. The free electrons' damping isn't calculated, but taken as 0.1 eV. The transitions between bands are smeared by 0.1 eV, and their lifetimes, which would smooth peaks and dips, are left out.", "A reflectance is a flat surface's at normal incidence, and the colour is that of its mirror reflection in daylight. They and ε are means over polarisations. The film is free-standing and has that mean ε, and the sunlight is AM1.5G. The sphere is far smaller than the wavelength, and a value for a range is a mean over photon energy.", "The lowest plasmon is taken as the first energy at which ε₁ rises through zero with an ε₂ under 2, or under 5 if that zero is sharp. The strongest peak of energy loss can lie far higher. Over 8 eV ε₁ often grazes zero, so the plasmon can be many eV wide, and another zero could have counted. Its energy hasn't been tested against measurement."], "values": {"unscreened_plasma_energy_of_free_electrons_eV": 2.79, "polarisation_of_plasmon_and_onset": "none, as they are those of the mean ε", "lowest_plasmon_eV": 21.62, "interband_onset_eV": null, "reflectance_percent": {"450 nm": 46, "550 nm": 47, "633 nm": 51, "650 nm": 52}, "permittivity_at_633_nm": {"ε1": 1.3, "ε2": 19}, "interband_ε2": {"0.5 eV": 62, "0.75 eV": 48, "1 eV": 39, "1.25 eV": 31, "1.5 eV": 27, "2 eV": 18, "3 eV": 14, "5 eV": 11}, "colour_CIELAB": {"L*": 74, "a*": 3, "b*": 1, "C*": 3}, "sunlight_absorbed_by_an_opaque_piece_percent": 46, "daylight_through_a_10_nm_film_percent": 27, "width_of_hyperbolic_range_eV": 0.0, "absorption_of_a_small_sphere_in_water_um2_per_um3": {"400 to 700 nm": 13, "700 to 1350 nm": 4.9}, "mean_interband_ε2_from_800_to_2500_nm": 40}, "structure": {"cell": {"a": 3.273, "c": 11.801}, "sites": [["Ti", "2b", "1/3", "2/3", 0], ["Ta", "2b", "1/3", "2/3", 0.3084], ["C", "2a", 0, 0, 0.4066], ["As", "2b", "1/3", "2/3", 0.6528]], "relaxed_in": "r²SCAN", "starting_structure": "a calculated one from the Open Quantum Materials Database"}, "ground_state": {"method": "r²SCAN", "program": "dft", "energy_above_hull_meV_per_atom": 0, "magnetic_order": "none"}, "notes_on_the_results": {"notes": ["The mean ε₁ first rises through zero at 0.46 eV, but with an ε₂ of 72 that is too damped to count as a plasmon. The lowest zero that is sharp, or has little loss, is the plasmon at 21.62 eV.", "Up to 8 eV, the mean ε₂ of the transitions between bands has a local peak of 16 at 3.7 eV. It is already over 1 at 0.3 eV, the lowest energy that is looked at, so no onset is given. A clear window, in which it stays under 1 just above the plasmon, is looked for only where the plasmon lies under 5 eV.", "At 633 nm, by axis, ε is 2.1 + 17i across c and −0.22 + 21i along c. Depending on the polarisation, it reflects 49% across c and 55% along c, a contrast of 6 points.", "The absorption of a small sphere of it in water has no strong, clear peak between 0.5 and 5 eV, but rises to 45 μm² per μm³ by 5 eV. The sphere's plasmon needs ε₁ near −3.5 and a small ε₂.", "From 4.24 eV to 5.63 eV, ε₁ is negative for one polarisation and positive for another, and that is the widest of several such stretches. But to count as hyperbolic it has to be larger in size than ε₂ in both, and no such range is 0.05 eV wide. Within that stretch it comes nearest at 4.40 eV, where ε is −1.4 + 14i across c and 1.3 + 13i along c."]}, "run_times": {"this_property": ["r²SCAN single point with independent-particle optics (8 atoms, 676 k-points, 55 empty bands): 25 min on 4 vCPUs (AMD EPYC)."]}}